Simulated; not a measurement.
{"formula": "Y3BBi", "space_group": "Cmmm", "property": "orbital make-up of the electronic states", "method": {"name": "r²SCAN+rVV10, with Löwdin's projections of the states", "program": "our DFT code", "known_error": "In our tests on 61 crystals, our DFT code and VASP agreed within 0.05 eV on a centre and 1 point on a share nine times in ten, but another choice of orbitals often changes a share by 10 to 60% of itself, and typically moves a centre by 0.1 eV, or by 0.3 for an early metal's d and 0.7 for a metal's p."}, "notes": ["Our DFT code projects the states on free atoms' orbitals, made orthogonal by Löwdin's method, and our own script averages over energy, so counts and shares are approximate.", "A shell's centre is the mean energy of the middle 80% of its filled states, over all its element's atoms, and its marks are the means around their 10% and 90% points. Its count includes its share of the bonds, so a formally empty shell has one too.", "Energies are from the Fermi level, and states are counted down to −17 eV. A shell may have gaps between its marks, so its centre is a mean and needn't be a level. Weight in a distant band can pull a mark far out, and the centre too.", "Densities of states are of both spins, and are converged to about 5%, except beside narrow peaks and in dips. Those at the Fermi level are averaged over about 0.1 eV, so beside a steep edge they take in its tail.", "The rest of the states lies in shells that aren't named, such as most elements' outer s, or in no orbital, as between the atoms. Most metals' empty p shells aren't projected on, so their neighbours' counts and shares take in part of that weight.", "The d shell of Y is wide enough to take in part of the neighbours' states, so its weight in the filled states and at the Fermi level can be too high.", "These states are calculated without spin–orbit coupling, which would split Bi 6p."], "caution": "The crystal's structure or ground state is in some doubt; see the notes after the results.", "values": {"filled_shells": {"Y 4d": {"electrons_per_atom": 2.0, "centre_eV": -2.01, "lower_mark_eV": null, "upper_mark_eV": -0.5}, "B 2p": {"electrons_per_atom": 2.6, "centre_eV": -1.51, "lower_mark_eV": -3.1, "upper_mark_eV": -0.7}, "Bi 6s": {"electrons_per_atom": 1.7, "centre_eV": -11.25, "lower_mark_eV": -11.5, "upper_mark_eV": -10.3}, "Bi 6p": {"electrons_per_atom": 3.8, "centre_eV": -2.91, "lower_mark_eV": -3.9, "upper_mark_eV": -1.6}}, "states_at_the_fermi_level_per_eV_per_atom": 0.42, "mean_states_per_eV_per_atom_in_ranges_from_the_fermi_level": {"−1.5 to 0 eV": 0.62, "−0.3 to 0 eV": 0.31, "0 to 0.3 eV": 0.54, "0 to 1.5 eV": 0.76}, "shares_at_the_fermi_level_percent": {"Y 4d": 82, "B 2p": 7, "Bi 6p": 3, "Bi 6s": 1, "the rest": 8}, "states_at_the_fermi_level_per_eV_per_atom_of_its_element": {"Y 4d": 0.57, "B 2p": 0.15, "Bi 6s": 0.012, "Bi 6p": 0.06}}, "structure": {"cell": {"a": 6.97, "b": 14.783, "c": 4.99}, "sites": [["Y", "4e", 0.25, 0.25, 0], ["Y", "4g", 0.2494, 0, 0], ["Y", "4j", 0, 0.1295, 0.5], ["B", "4i", 0, 0.125, 0], ["Bi", "4j", 0, 0.361, 0.5]], "relaxed_in": "r²SCAN+rVV10", "starting_structure": "a calculated one from the Open Quantum Materials Database"}, "ground_state": {"method": "r²SCAN+rVV10", "program": "our DFT code", "energy_above_hull_meV_per_atom": 101, "magnetic_order": "ferromagnetic", "kind_of_order_is_decided_in_this_method": false}, "notes_on_the_results": {"notes": ["Part of Y 4d lies far down, among the s bands, which pull its lower mark down to −5.7 eV, so that isn't given as a value.", "Within 1.5 eV of the Fermi level the density of states, per eV and atom and averaged over about 0.1 eV, is highest (1.11) at the upper end of that range. Within 1.5 eV of the Fermi level it is lowest (0.27) at −0.25 eV.", "The remaining notes are on the crystal's structure and ground state.", "The magnetic order is undecided, since a rougher run with opposed spins, which are slight within the atomic spheres, ended near or below parallel spins and wasn't followed up. DFT often gives a metal weak moments that the real one lacks, so this one's may not be real."]}, "run_times": {"this_property": ["Our DFT code, r²SCAN+rVV10 single point with density of states (10 atoms, 252 k-points, 1,573-point k-mesh for the density of states, spin-polarised): 93 s on 16 vCPUs (Intel Xeon)."]}}